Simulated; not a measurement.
{"formula": "FeRu5Ga4", "space_group": "P4/mmm", "property": "electric field gradients and quadrupole couplings", "method": {"name": "r²SCAN", "program": "dft", "known_error": "In our tests on 74 crystals, none a known magnet or with a U, 83 quadrupole couplings lay typically 10% from the measured ones, but small ones can be far off, and in four salts with nearly degenerate d orbitals Fe's Mössbauer splittings were mostly 1.6 to 3 times too large."}, "notes": ["The gradients are for atoms at rest. Vzz is the tensor's principal value of largest size. A coupling is the size of eQVzz/h, for the isotope's tabulated quadrupole moment Q (Stone, IAEA, INDC(NDS)-0833, 2021). A site's number counts its element's sites in the structure's order.", "The gradients are those of the magnetic state, whose order, uneven filling of the orbitals or slight distortion can give a site a gradient or an asymmetry that the structure's symmetry forbids. Where it makes a site's atoms differ, the largest is given. An NQR line leaves out the hyperfine field of that order, which would split it.", "The remaining notes are on the crystal's structure and ground state.", "r²SCAN puts the magnetic metals Cr, Fe and Co too low in energy beside many of their compounds, so one that has been made can seem unstable, most of all where that element is among its competing phases.", "r²SCAN can give a metal moments that are too large, or that the real one lacks, and can choose the wrong order."], "caution": "Some of these results are doubtful; see the notes after them.", "values": {"sites": {"Fe": {"Vzz_1e21_V_per_m2": 1.25, "asymmetry": 0.47}, "Ru1": {"Vzz_1e21_V_per_m2": null}, "Ru2": {"Vzz_1e21_V_per_m2": -2.55, "asymmetry": 0.38, "isotope": "101Ru", "quadrupole_coupling_size_MHz": 28.3, "highest_NQR_line_MHz": 8.27}, "Ru3": {"Vzz_1e21_V_per_m2": null}, "Ga1": {"Vzz_1e21_V_per_m2": -0.97, "asymmetry": 0.02, "Vzz_axis": "along c", "isotope": "69Ga", "quadrupole_coupling_size_MHz": 4.01, "highest_NQR_line_MHz": 2.0}, "Ga2": {"Vzz_1e21_V_per_m2": -0.05, "asymmetry": 0.47, "Vzz_axis": "at 41° to its shortest bond (to Ru)", "isotope": "69Ga", "quadrupole_coupling_size_MHz": 0.221, "highest_NQR_line_MHz": 0.114}}}, "structure": {"cell": {"a": 2.99, "c": 14.953}, "sites": [["Fe", "1a", 0, 0, 0], ["Ru", "1d", 0.5, 0.5, 0.5], ["Ru", "2h", 0.5, 0.5, 0.0973], ["Ru", "2h", 0.5, 0.5, 0.2985], ["Ga", "2g", 0, 0, 0.1991], ["Ga", "2g", 0, 0, 0.3995]], "relaxed_in": "r²SCAN", "starting_structure": "a calculated one from the Alexandria database"}, "ground_state": {"method": "r²SCAN", "program": "dft", "energy_above_hull_meV_per_atom": 24, "magnetic_order": "antiferromagnetic"}, "notes_on_the_results": {"notes": ["In 10²¹ V/m², Vzz comes out as −0.18 (asymmetry 0.22) at Ru1 and +0.34 (asymmetry 0.03) at Ru3. That isn't given as a value, since it changes much with the k-points.", "At Ga2, a coarser mesh of k-points changes the gradient by 72%.", "By Löwdin's projections, Ga1's p orbital along the axis of Vzz holds 0.79 electrons, and the two across it 0.73 each on average; Ga2's p orbital along the axis of Vzz holds 0.72 electrons, and the two across it 0.72 each on average. These counts move charge from anions to cations, so they compare only between sites with like neighbours, and to about 0.03 electron. In our tests an imbalance of under 0.2 electron followed the gradient poorly.", "At Fe and Ru2, a coarser mesh of k-points may change the gradient by up to a quarter, or by 0.04 × 10²¹ V/m² where it is small."]}, "run_times": {"this_property": ["r²SCAN single point with electric field gradients, 2 runs (40 atoms, spin-polarised): 70 s (112 k-points) and 2.3 min (210 k-points) on 16 vCPUs (AMD EPYC).", "r²SCAN single point (40 atoms, 180 k-points, spin-polarised): 2.2 min on 16 vCPUs (AMD EPYC).", "Together these used 91 vCPU-minutes."]}}